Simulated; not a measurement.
{"formula": "SmAuSn", "space_group": "P6_3mc", "property": "optical response and colour of a metal", "method": {"name": "r²SCAN", "program": "our DFT code", "known_error": "In our tests on 21 metals, its reflectance near 633 nm missed the measured one by 4 percentage points in the median, but by 19 to 28 in copper, TiN and AuAl₂, and in an earlier test by 38 in VN."}, "notes": ["The spectrum is that of independent particles, without local fields or spin–orbit coupling. The free electrons' damping isn't calculated, but taken as 0.1 eV. The transitions between bands are smeared by 0.1 eV, and their lifetimes, which would smooth peaks and dips, are left out.", "A reflectance is a flat surface's at normal incidence, and the colour is that of its mirror reflection in daylight. They and ε are means over polarisations. The film is free-standing and has that mean ε, and the sunlight is AM1.5G. The sphere is far smaller than the wavelength, and a value for a range is a mean over photon energy.", "r²SCAN puts the filled d bands of Au too high, so any transitions from them begin too low, in a true metal by some tenths of an eV. The 4f electrons of Sm are held in the core, so every transition from or to them is missing.", "The remaining notes are on the crystal's structure and ground state.", "A real form can lie above another if it is made at high pressure or temperature. DFT can also misrank two forms, as r²SCAN puts rutile above anatase, and hcp Co above bcc.", "Sm is calculated as trivalent, with its 4f electrons held in the core, so their moment and levels are left out. Its PAW file is pslibrary's, regenerated with an added f projector that was set by agreement with VASP.", "The ground state's values with spin–orbit coupling are our DFT code's without it, plus the changes that VASP finds in r²SCAN, since our DFT code can't add it with our PAW files that hold 4f electrons in the core."], "caution": "Some of these results are doubtful; see the notes after them.", "structure": {"cell": {"a": 4.712, "c": 7.588}, "sites": [["Sm", "2a", 0, 0, 0], ["Au", "2b", "1/3", "2/3", 0.1769], ["Sn", "2b", "1/3", "2/3", 0.775]], "relaxed_in": "r²SCAN", "starting_structure": "a calculated one from the Materials Project"}, "values": {"unscreened_plasma_energy_of_free_electrons_eV": null, "polarisation_of_plasmon_and_onset": "none, as they are those of the mean ε", "lowest_plasmon_eV": null, "interband_onset_eV": null, "reflectance_percent": {"450 nm": 54, "550 nm": 58, "633 nm": 57, "650 nm": 57}, "permittivity_at_633_nm": {"ε1": 16, "ε2": 33}, "interband_ε2": {"0.5 eV": 1.5, "0.75 eV": 9.6, "1 eV": 20, "1.25 eV": 15, "1.5 eV": 16, "2 eV": 33, "3 eV": 13, "5 eV": 8.6}, "colour_CIELAB": {"L*": 81, "a*": -2, "b*": 4, "C*": 4}, "sunlight_absorbed_by_an_opaque_piece_percent": 48, "daylight_through_a_10_nm_film_percent": 14, "width_of_hyperbolic_range_eV": 0.0, "absorption_of_a_small_sphere_in_water_um2_per_um3": {"400 to 700 nm": 12, "700 to 1350 nm": 2.4}, "mean_interband_ε2_from_800_to_2500_nm": 13}, "ground_state": {"method": "r²SCAN", "program": "our DFT code", "energy_above_hull_meV_per_atom": 34, "magnetic_order_without_4f_moments": "none"}, "notes_on_the_results": {"notes": ["In this method it is a semimetal, whose few free carriers depend on how the Fermi level is smeared. Their plasma energy comes out about 1.5 eV (1.7 across c and 1.0 along c), which is too rough to count as a value, and the plasmon gets none either.", "Up to 8 eV, the mean ε₂ of the transitions between bands has local peaks of 21 at 1.0 eV and 33 at 2.0 eV. It is already over 1 at 0.3 eV, the lowest energy that is looked at, so no onset is given.", "The absorption of a small sphere of it in water has no strong, clear peak between 0.5 and 5 eV, but rises to 66 μm² per μm³ by 5 eV. The sphere's plasmon needs ε₁ near −3.5 and a small ε₂.", "From 2.26 eV to 3.64 eV, ε₁ is negative for one polarisation and positive for another, and that is the widest of several such stretches. But to count as hyperbolic it has to be larger in size than ε₂ in both, and no such range is 0.05 eV wide. Within that stretch it comes nearest at 3.01 eV, where ε is 3.2 + 15i across c and −2.4 + 11i along c.", "The remaining notes are on the crystal's structure and ground state.", "The crystal lies 34 meV per atom above another structure of this formula, one from the Materials Project in space group F-43m."]}, "run_times": {"this_property": ["Our DFT code, r²SCAN single point with independent-particle optics (6 atoms, 486 k-points, 52 empty bands): 20 min on 4 vCPUs (AMD EPYC)."]}}